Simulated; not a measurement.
{"formula": "BaGa2Ge2O8", "space_group": "P2_1/c", "property": "relaxed structure and ground state", "method": {"name": "LDA", "program": "dft", "in_general": "The crystal is relaxed with density functional theory in a plane-wave PAW code, using LDA, the local density approximation, with spin. DFT starts from a learned potential's guess (PET-MAD or PET-OMat) where that lies near the starting structure, and from the starting structure too where the guess goes far. A few collinear magnetic orders are tried wherever a moment survives, and the relaxation keeps the starting symmetry unless such an order lowers it. All this is at 0 K, for perfectly ordered crystals, without zero-point energy, spin–orbit coupling, a Hubbard U or long-range dispersion forces.", "caveats": ["Its PAW files were made for PBE, and in tests two programs' LDA formation energies typically differed by 0.01 eV per atom, and by 0.02 in oxides."]}, "structure": {"cell": {"a": 8.65, "b": 9.822, "c": 9.26, "beta": 90.39}, "sites": [["Ba", "4e", 0.2496, 0.0882, 0.1091], ["Ga", "4e", 0.07, 0.6917, 0.0603], ["Ga", "4e", 0.4342, 0.0785, 0.7305], ["Ge", "4e", 0.0625, 0.0818, 0.7375], ["Ge", "4e", 0.4388, 0.696, 0.0637], ["O", "4e", 0.0106, 0.079, 0.3019], ["O", "4e", 0.0605, 0.6319, 0.6222], ["O", "4e", 0.0653, 0.1924, 0.5918], ["O", "4e", 0.2458, 0.0843, 0.8185], ["O", "4e", 0.26, 0.6368, 0.0075], ["O", "4e", 0.4286, 0.1922, 0.5776], ["O", "4e", 0.4377, 0.6344, 0.6215], ["O", "4e", 0.4876, 0.0907, 0.2989]], "relaxed_in": "LDA", "starting_structure": "a measured one from the Crystallography Open Database", "before_relaxation": {"space_group": "P2_1/c", "cell": {"a": 8.77, "b": 9.903, "c": 9.349, "beta": 90.36}, "sites": [["Ba", "4e", 0.2498, 0.0882, 0.1088], ["Ga", "4e", 0.07, 0.6933, 0.0609], ["Ga", "4e", 0.433, 0.0795, 0.7306], ["Ge", "4e", 0.0633, 0.0821, 0.7352], ["Ge", "4e", 0.4376, 0.6963, 0.0633], ["O", "4e", 0.0068, 0.0789, 0.3026], ["O", "4e", 0.058, 0.6343, 0.6239], ["O", "4e", 0.0625, 0.1928, 0.589], ["O", "4e", 0.2442, 0.0867, 0.8146], ["O", "4e", 0.2581, 0.6471, 0.0056], ["O", "4e", 0.4311, 0.1907, 0.5769], ["O", "4e", 0.442, 0.6352, 0.6218], ["O", "4e", 0.4938, 0.0883, 0.301]]}}, "values": {"volume_Å3_per_atom": 15.13, "density_g_per_cm3": 4.64, "formation_energy_eV_per_atom": -2.292, "band_gap_eV": 3.47, "least_direct_gap_eV": 3.47, "magnetic_order": "none"}, "measured": ["Measured at an unlisted temperature: a = 8.770 Å, b = 9.903 Å, c = 9.349 Å and β = 90.36° (Calleri and Gazzoni, Acta Crystallographica B 32, 1196, 1976; COD 2106905). The relaxed volume is 3.1% smaller. In the measured cell, the relaxed fractional coordinates put every atom within 0.11 Å of its measured place."], "notes_on_the_results": {"notes": ["Relaxed BaGa₂Ge₂O₈: space group P2_1/c, 52 atoms in the primitive cell, 15.13 Å³ per atom, 4.64 g/cm³", "Neighbours: Ba has 7 O at 2.67 to 2.74 Å [2 more O at 3.45 to 3.49 Å]. Ga1 and Ga2 have 4 O at 1.80 to 1.84 Å [GaO₄ tetrahedron, angles 99 to 117°]. Ge1 and Ge2 have 4 O at 1.73 to 1.75 Å [GeO₄ tetrahedron, angles 101 to 115°]. O1, O2, O3, O4, O6, O7 and O8 have 1 Ge at 1.73 to 1.75 Å, 1 Ga at 1.80 to 1.84 Å (Ge–O–Ga 120 to 128°) and 1 Ba at 2.67 to 2.74 Å. O5 has 1 Ge at 1.73 Å and 1 Ga at 1.80 Å (Ge–O–Ga 129°). The shortest Ga–Ge distance is 3.11 Å, Ba–Ge 3.49 Å and Ba–Ga 3.51 Å.", "Formation energy: −2.292 eV per atom, from bcc Ba (space group Im-3m), α-Ga (space group Cmce), Ge (space group Fd-3m) and O₂ molecules.", "Magnetism: no moments survive from a start with parallel spins.", "Band gap (LDA): 3.47 eV, direct, at Γ."]}, "run_times": {"this_calculation": ["The learned potential PET-MAD, first guess at the structure, which DFT may not use (52 atoms): 20 s on 4 vCPUs (AMD EPYC).", "LDA single point, 2 runs (52 atoms): 20 s (54 k-points) and 35 s (16 k-points, spin-polarised) on 16 vCPUs.", "LDA relaxation (52 atoms, 16 k-points, 6 steps): 42 s on 16 vCPUs (Intel Xeon).", "LDA single point with band energies, 2 runs (52 atoms, 16 k-points): 31 s (bands at 19 k-points) and 86 s (bands at 59 k-points) on 16 vCPUs (Intel Xeon).", "Together these used 58 vCPU-minutes."]}}